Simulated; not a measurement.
{"material": "amorphous La₂Hf₂O₇", "defect": "W in place of Hf", "method": "These results are calculated by density functional theory, in the hybrid HSE06 unless a key names another functional. The film is modelled by 6 periodic cells, with no surface, which were chosen from 8 for a low energy and a wide gap. First the learned potential PET-MAD-S 1.6 quenched them from the melt at about 80 K/ps, with springs to keep hot anions from pairing. r²SCAN then aged each by keeping whichever of over 100 local disturbances lowered it, and r²SCAN+rVV10 relaxed it to zero stress. Plain r²SCAN then relaxed its atoms once more. Each site is a random Hf atom of a cell. The film only relaxes about the defect, and isn't melted or annealed with it, so an impurity that was there during growth may be bonded otherwise. Our plane-wave PAW DFT code relaxed each charge at fixed volume and spin, first in r²SCAN (500 eV) from distorted starts and from the neighbouring charges' structures, and then in HSE06 (450 eV) from the best of those, at Γ. Spin–orbit coupling and zero-point motion are left out. Charged cells have Kumagai and Oba's correction, and vertical levels that of Gake et al., both in our own code, with the film's dielectric constants from perturbation theory in r²SCAN, at Γ in one to three of its cells.", "known_error": "In our tests, mostly on vacancies, H and main-group guests in oxides and nitrides, a site's thermodynamic level in HSE06 moved by 0.05 eV in VASP at the same structures (root mean square), by 0.2 in a cell four times as large, and by 0.2 with 60% more starts, which moved a mean of six sites by 0.1. Most hardly moved, and a few by 1 eV or more. Those starts moved HSE06's vertical levels by 0.4 eV, and formation energies in both HSE06 and r²SCAN by 0.2, apart from two sites in Si₃N₄. Where we compared them, HSE06's gaps of such cells lay from about 1.5 eV under measured ones (SiO₂ and AlN) to about 1 over (Nb₂O₅), so whether a level near an edge is in a real film's gap isn't settled.", "check_against_measurements": "In HSE06, eleven vertical levels in amorphous oxides were 0.9 eV from measured absorption, photoemission and detrapping energies (root mean square), which misses our bar of 0.6, though an absorption also has the attraction that these leave out. The error in a change was 1.2 eV, against 2.1 for predicting none. HSE06's thermodynamic levels in two silicate glasses failed against redox potentials in melts: under 80% of pairs were in order, and changes were worse than predicting none. A melt compensates each charge and these cells don't, and the errors follow the defect's charge, by about 1 eV for each unit.", "definitions": "A level is the Fermi level at which two relaxed charges are equal in energy, whatever barrier lies between them. A vertical level keeps the atoms of its first charge, and has no attraction between electron and hole. Each method's edges are its own highest filled and lowest empty levels of the same cell with nothing added. They can be tail states, and they and the film's own traps can lie on the miscoordinated atoms that a fast quench leaves. U is the level at which a charge gains an electron less that at which it loses one. It is given only at sites where every carrier is on or beside the defect, and the spin on the W changes in both steps with no bond between anions made or broken, so its mean needn't be the difference of the mean levels. A carrier counts as spread if under about half of it lies in a sphere of 15 atoms' volume. So small a cell can't hold a shallow, hydrogen-like state. A state with no unpaired electron is spin-restricted. Each method has its own state of each charge, which is the lowest that it found, except that one with a spread carrier has to be 0.7 eV lower to count, and one with a carrier trapped elsewhere 0.5 eV. Charges that weren't tried can be lower, as the film itself can trap further carriers. A bond is any contact within 0.45 Å of the covalent radii's sum that no third atom bridges at over 80°. Formation energies have the Fermi level at the method's own valence edge, and exchange atoms with bcc W and hcp Hf. They leave out what the glass itself gained, where undoing the defect shows a gain. If the W held all the change, its formal valence would be the charge plus 4. An atom's spin or share is that in its Voronoi cell.", "charges_tried": ["+2", "+1", "0", "−1"], "site": "1 of 6", "place_angstrom": [5.27, 2.53, 9.49], "bonds_of_the_Hf_that_was_there_in_r2scan": "O at 2.02, O at 2.05, O at 2.06, O at 2.06, O at 2.12, O at 2.16 Å", "the_host_cells_atoms_by_number_of_bonds_in_r2scan": {"Hf": {"6": 19, "7": 1}, "La": {"5": 1, "6": 3, "7": 10, "8": 6}, "O": {"3": 19, "4": 50, "5": 1}}, "structure_before_relaxing_made_from_the_r2scan_host": {"lattice_angstrom": [[11.608, 0.095, 0.041], [0.098, 11.899, -0.053], [0.039, -0.054, 11.783]], "positions_angstrom": {"Hf1": [2.3, 10.76, 7.06], "Hf2": [0.79, 4.84, 4.9], "Hf3": [5.36, 8.16, 6.42], "Hf4": [9.33, 5.96, 0.59], "Hf5": [12.0, 3.34, 2.04], "Hf6": [7.18, 4.64, 6.72], "Hf7": [10.53, 9.94, 8.45], "Hf8": [11.01, 7.3, 10.28], "Hf9": [6.46, 11.43, 2.83], "Hf10": [2.31, 1.45, 9.1], "Hf11": [8.48, 4.21, 9.74], "Hf12": [7.86, 10.2, 6.38], "Hf13": [11.11, 9.93, 4.59], "Hf14": [5.86, 2.86, 3.51], "Hf15": [9.37, 4.67, 3.54], "Hf16": [5.29, 5.91, 8.94], "Hf17": [5.64, 5.4, 0.43], "Hf18": [10.75, 1.04, 11.01], "Hf19": [11.95, 11.83, 1.99], "La20": [11.95, 7.47, 2.62], "La21": [5.07, 8.8, 0.74], "La22": [3.11, 9.66, 3.96], "La23": [3.27, 1.43, 1.13], "La24": [8.85, 1.22, 4.67], "La25": [11.21, 3.37, 7.79], "La26": [3.75, 5.93, 3.11], "La27": [5.24, 10.35, 9.31], "La28": [2.32, 4.95, -1.04], "La29": [9.91, 7.21, 6.02], "La30": [0.83, 1.23, 5.16], "La31": [8.38, 0.95, 8.76], "La32": [7.75, 7.97, 9.56], "La33": [5.32, 0.71, 6.45], "La34": [3.8, 4.11, 6.44], "La35": [8.78, 10.27, 12.15], "La36": [7.78, 2.22, 0.89], "La37": [1.71, 7.23, 7.32], "La38": [1.63, 10.26, 10.71], "La39": [7.38, 8.02, 3.5], "O40": [5.92, 3.92, 1.78], "O41": [-0.69, 1.63, 12.9], "O42": [8.58, 3.53, 7.79], "O43": [11.54, 5.56, 6.75], "O44": [3.67, 5.67, 0.75], "O45": [4.19, 15.46, 3.96], "O46": [1.38, 4.94, 2.91], "O47": [5.87, 10.18, 6.88], "O48": [4.84, 4.4, 10.46], "O49": [3.82, 1.71, 10.62], "O50": [5.62, 1.35, 1.9], "O51": [7.48, 5.73, 8.66], "O52": [8.1, 0.23, 2.09], "O53": [2.48, 5.85, 5.37], "O54": [5.7, 3.97, 8.1], "O55": [7.17, 2.68, 10.26], "O56": [1.06, -1.17, 5.42], "O57": [7.46, 10.51, 4.42], "O58": [8.72, 0.52, 11.18], "O59": [1.48, 3.27, 9.17], "O60": [9.97, 2.69, 9.98], "O61": [3.13, 11.29, 8.85], "O62": [11.04, 11.21, 0.35], "O63": [1.2, 12.61, 10.5], "O64": [1.77, 3.29, 0.6], "O65": [10.79, 6.0, 4.16], "O66": [0.92, 9.56, 8.04], "O67": [3.4, 5.74, 8.36], "O68": [8.04, 3.09, 3.33], "O69": [9.97, 9.96, 6.36], "O70": [3.36, 8.91, 6.64], "O71": [5.82, 6.83, 1.88], "O72": [8.41, 5.35, 5.27], "O73": [10.23, 4.37, 1.59], "O74": [0.47, -2.08, 2.81], "O75": [10.11, 7.82, 8.42], "O76": [3.9, 2.15, 7.91], "O77": [10.5, -0.09, 9.21], "O78": [8.98, 7.74, 11.55], "O79": [10.99, 9.3, 10.36], "O80": [1.21, 6.81, 9.69], "O81": [12.95, 1.63, 2.8], "O82": [5.53, 7.96, 8.49], "O83": [10.8, 11.91, 3.81], "O84": [3.54, 11.6, 5.65], "O85": [11.29, 6.77, 0.47], "O86": [1.33, 0.75, 7.48], "O87": [7.07, 9.62, 1.88], "O88": [7.77, 0.34, 6.58], "O89": [7.76, 4.86, -0.12], "O90": [0.42, 8.12, 5.25], "O91": [6.01, 0.71, 8.83], "O92": [3.73, 9.47, 10.88], "O93": [9.95, 5.5, 10.23], "O94": [1.49, 3.3, 5.99], "O95": [6.71, 9.75, -0.85], "O96": [11.01, 3.4, 4.01], "O97": [6.22, 1.01, 4.32], "O98": [8.61, 6.21, 2.43], "O99": [5.6, 6.07, 6.63], "O100": [8.39, 10.16, 8.48], "O101": [2.1, 11.41, 1.05], "O102": [6.24, 3.32, 5.58], "O103": [7.49, 8.18, 6.09], "O104": [-1.85, 8.52, 3.77], "O105": [2.62, 7.84, 2.62], "O106": [5.87, 6.81, 10.77], "O107": [10.42, 1.79, 6.3], "O108": [4.63, 10.61, 2.49], "O109": [5.01, 8.07, 4.44], "W110": [5.27, 2.53, 9.49]}}, "gap_in_hse06_ev": 5.25, "gap_in_r2scan_ev": 4.15, "levels": [{"charges": "+2/+1", "above_valence_edge_in_hse06_ev": 3.03, "below_conduction_edge_in_hse06_ev": 2.21, "above_valence_edge_in_r2scan_ev": 2.44}, {"charges": "+1/0", "above_valence_edge_in_hse06_ev": 3.56, "below_conduction_edge_in_hse06_ev": 1.68, "above_valence_edge_in_r2scan_ev": 2.92}, {"charges": "0/−1", "above_valence_edge_in_hse06_ev": 4.32, "below_conduction_edge_in_hse06_ev": 0.92, "above_valence_edge_in_r2scan_ev": 3.57}], "vertical_levels": [{"from_charge": "+2", "to_charge": "+1", "above_valence_edge_in_hse06_ev": 4.06, "below_conduction_edge_in_hse06_ev": 1.18}, {"from_charge": "+1", "to_charge": "+2", "above_valence_edge_in_hse06_ev": 1.98, "below_conduction_edge_in_hse06_ev": 3.26}, {"from_charge": "+1", "to_charge": "0", "above_valence_edge_in_hse06_ev": 4.55, "below_conduction_edge_in_hse06_ev": 0.7}, {"from_charge": "0", "to_charge": "+1", "above_valence_edge_in_hse06_ev": 2.57, "below_conduction_edge_in_hse06_ev": 2.68}, {"from_charge": "0", "to_charge": "−1", "above_valence_edge_in_hse06_ev": 5.34, "below_conduction_edge_in_hse06_ev": -0.09, "notes_on_hse06": ["Here it lies within the conduction band."]}, {"from_charge": "−1", "to_charge": "0", "above_valence_edge_in_hse06_ev": 3.21, "below_conduction_edge_in_hse06_ev": 2.03}], "u_by_charge_in_hse06_ev": {"+1": 0.53, "0": 0.76}, "states_in_hse06": [{"charge": "+2", "unpaired_electrons": 0, "lowest_of_the_charges_tried_at_fermi_levels": "below 3.03 eV", "formation_energy_in_r2scan_ev": 0.56, "correction_included_in_hse06_ev": 0.19, "bonds_of_the_added_W": "O at 1.85, O at 1.90, O at 1.90, O at 1.90, O at 1.97, O at 2.00 Å", "unpaired_electrons_tried_in_either_method": [0], "starts": {"HSE06": 1, "r²SCAN": 6}, "largest_force_ev_per_angstrom": 0.025, "relaxed_positions_of_atoms_that_moved_over_0.15_angstrom": {"O48": [4.88, 4.25, 10.41], "O49": [3.97, 1.84, 10.55], "O55": [7.01, 2.69, 10.17], "O91": [5.94, 0.86, 8.9]}}, {"charge": "+1", "unpaired_electrons": 1, "carriers": "on or beside the defect", "lowest_of_the_charges_tried_at_fermi_levels": "above 3.03 eV and below 3.56 eV", "formation_energy_in_r2scan_ev": 3.0, "correction_included_in_hse06_ev": 0.01, "bonds_of_the_added_W": "O at 1.91, O at 1.94, O at 1.96, O at 1.96, O at 2.02, O at 2.06 Å", "atoms_with_most_spin": [{"atom": "W110", "spin": 0.69}], "unpaired_electrons_tried_in_either_method": [1], "starts": {"HSE06": 1, "r²SCAN": 6}, "largest_force_ev_per_angstrom": 0.05}, {"charge": "0", "unpaired_electrons": 2, "carriers": "on or beside the defect", "lowest_of_the_charges_tried_at_fermi_levels": "above 3.56 eV and below 4.32 eV", "formation_energy_in_r2scan_ev": 5.92, "bonds_of_the_added_W": "O at 1.96, O at 1.99, O at 1.99, O at 2.01, O at 2.13, O at 2.16 Å", "atoms_with_most_spin": [{"atom": "W110", "spin": 1.41}], "unpaired_electrons_tried_in_either_method": [0, 2], "starts": {"HSE06": 1, "r²SCAN": 9}, "largest_force_ev_per_angstrom": 0.036}, {"charge": "−1", "unpaired_electrons": 3, "carriers": "on or beside the defect", "lowest_of_the_charges_tried_at_fermi_levels": "above 4.32 eV", "formation_energy_in_r2scan_ev": 9.48, "correction_included_in_hse06_ev": 0.14, "bonds_of_the_added_W": "O at 2.06, O at 2.07, O at 2.07, O at 2.10, O at 2.15, O at 2.16 Å", "atoms_with_most_spin": [{"atom": "W110", "spin": 2.02}, {"atom": "O49", "spin": 0.16, "from_the_added_atom_angstrom": 2.1, "bonds": "W at 2.07, Hf at 2.10, La at 2.31 Å"}, {"atom": "O55", "spin": 0.14, "from_the_added_atom_angstrom": 2.1, "bonds": "Hf at 2.03, W at 2.06, La at 2.46, La at 2.50 Å"}, {"atom": "O91", "spin": 0.13, "from_the_added_atom_angstrom": 2.1, "bonds": "W at 2.10, La at 2.38, La at 2.38, La at 2.45 Å"}], "other_minima": [{"uncorrected_energy_over_this_in_hse06_ev": 0.24, "unpaired_electrons": 1}], "unpaired_electrons_tried_in_either_method": [1, 3], "starts": {"HSE06": 2, "r²SCAN": 9}, "largest_force_ev_per_angstrom": 0.025, "relaxed_positions_of_atoms_that_moved_over_0.15_angstrom": {"La36": [7.51, 2.2, 0.78], "O49": [3.8, 1.52, 10.58]}}]}